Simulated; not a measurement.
{"formula": "Ni8Pt2Sn", "space_group": "C2/m", "property": "plasma frequency and Fermi velocity", "method": {"name": "r²SCAN", "program": "The DFT code and BoltzTraP2 26.3.1", "known_error": "In our tests on 28 metals, its plasma frequencies missed the measured ones by 13% in the median and were mostly too high, most of all in the magnets Fe and FeSn, at 1.7 and 2.6 times the measured."}, "notes": ["BoltzTraP2 interpolated the bands from 3128 irreducible k-points. The sums over the Fermi surface are at 300 K, without spin–orbit coupling. The plasma frequency is Drude's, unscreened. All electrons are taken to have one mean free path λ, which isn't calculated. Correlations that make electrons heavier are left out.", "These are the figures of the magnetic order that is given, and can change much with that order.", "The remaining notes are on the crystal's structure and ground state.", "r²SCAN can give a metal moments that are too large, or that the real one lacks, and can choose the wrong order."], "structure": {"cell": {"a": 13.128, "b": 3.676, "c": 5.795, "beta": 105.76}, "sites": [["Ni", "4i", 0.0886, 0, 0.4605], ["Ni", "4i", 0.1828, 0, 0.9115], ["Ni", "4i", 0.3623, 0, 0.8171], ["Ni", "4i", 0.4563, 0, 0.2826], ["Pt", "4i", 0.277, 0, 0.3561], ["Sn", "2a", 0, 0, 0]], "relaxed_in": "r²SCAN", "starting_structure": "a calculated one from the Alexandria database"}, "values": {"plasma_frequency_eV": 4.09, "rms_fermi_velocity_1e5_m_per_s": 2.62, "resistivity_times_mean_free_path_1e-16_ohm_m2": 11.2, "lowest_plasma_frequency_eV": 3.73, "highest_plasma_frequency_eV": 4.3, "resistivity_times_mean_free_path_along_best_axis_1e-16_ohm_m2": 9.54, "resistivity_times_mean_free_path_along_worst_axis_1e-16_ohm_m2": 13.1, "spin_polarisation_of_current_percent": 65}, "ground_state": {"method": "r²SCAN", "program": "dft", "energy_above_hull_meV_per_atom": 70, "magnetic_order": "ferromagnetic"}, "notes_on_the_results": {"notes": ["The plasma frequency is 4.30 eV at 16° from a, 4.23 along b and 3.73 at 16° from the normal to the ab plane, with a root mean square of 4.09.", "The resistivity times λ is 9.54 × 10⁻¹⁶ Ω m² along b, 11.5 at 26° from c and 13.1 at 16° from [101], with a harmonic mean of 11.2.", "The mean plasma frequency is 3.72 eV for the majority spin and 1.72 eV for the minority spin, which add in squares. In these sums the two spins have 0.20 and 0.95 states per eV and atom, with root-mean-square velocities of 5.75 and 1.21 × 10⁵ m/s. With one relaxation time, the current's spin polarisation is 65%, in favour of the majority spin."]}, "run_times": {"this_property": ["r²SCAN single point with band energies, 18 runs (11 atoms, 864 k-points, spin-polarised): from 43 s to 90 s (both of those: bands at 391 k-points) on 16 vCPUs, summing to 17 min.", "BoltzTraP2, band interpolation and Boltzmann transport, 4 runs (11 atoms, 19 bands): from 13 s (168 irreducible k-points) to 93 s (3,128 irreducible k-points) on 4 vCPUs (AMD EPYC), summing to 2.5 min.", "Together these used 4.8 vCPU-hours."]}}